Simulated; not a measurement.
{"material": "amorphous Al₀.₆Mg₀.₄O₁.₁₁N₀.₁₂ on GaN", "family": "amorphous insulators on GaN and silicon carbide", "design": {"channel": "GaN", "host": "Al", "guest": "Mg", "share": 0.4, "nitrogen": 0.1}, "what": "one periodic stack of amorphous Al₀.₆Mg₀.₄O₁.₁₁N₀.₁₂ and GaN(0001), with two interfaces", "formula": "Al36Ga120Mg24H18N128O75", "method": "Quenched from the melt with the learned potential PET-MAD, and partly relaxed in r²SCAN with the channel's inner planes held. The barriers use this stack's line-up, HSE06 edges for the channel, and dielectric-dependent PBE0 edges for the vibrating glass. The channel is two mirrored halves, whose backs are capped with hydrogen and face each other across a gap.", "check_against_measurements": {"summary": "Barriers for holes were compared with 18 photoemission values from three groups, mostly of simple oxides on GaN. A change of insulator within one group's values was 0.63 eV off, against 1.03 eV for predicting no change, but among the metal oxides alone it was hardly better than predicting no change. Barriers for electrons failed the same check (1.6 eV off, no better than no change), and oxynitrides, the interface's own dipole and the other properties are unchecked.", "properties": {"barrier for holes": {"bar": "missed, with an error in a change of 0.63 eV, where 0.5 was allowed and predicting no change gives 1.03", "least_change_taken_as_resolved": "0.65 eV"}}, "failed": {"barrier for electrons": "an error in a change of 1.63 eV, against a bar of 0.50 and 1.60 for predicting no change"}}, "known_limit": "Against 12 measured cases on GaN and SiC, ten of this method's conduction edges were within about 0.8 eV, as often high as low. MgO's was about 3 eV too low, and that of an oxide of Al and Ti 1.5 eV too high. So a change in the barrier for electrons between insulators was no better than predicting none.", "caveats": ["By our own rule, a cell is partly crystallised if its cations' strongest Bragg peak is over half a perfect crystal's. Glassy ones have 0.15 to 0.4 of it, and some lie between.", "The hybrid's gaps of these glasses can miss those of real films by about 2 eV either way. Silica's is 9.9 eV against a measured 8.9 (Afanas'ev and Stesmans, 2000), and MgO's barriers on GaN are 2.3 eV for holes and 0.1 for electrons, against a measured 1.2 and 2.8 (Supardan and colleagues, 2019)."], "against_photoemission": "This very pair wasn't compared. In the check's Al₂O₃ on GaN, the insulator's conduction edge over the channel's valence edge is 0.13 eV above the median of 3 series of measurements (whose values span 0.8 eV), and the barrier for holes is within 0.1 eV of the median of 2 series of measurements (whose values span 0.8 eV). In the check's Al₀.₆₄Ti₀.₃₆O₁.₆₈ on GaN, the insulator's conduction edge over the channel's valence edge is 1.55 eV above one group's measured value, and the barrier for holes is 0.66 eV above one group's measured value. Nitrogen moves the valence edge, and this design may miss by another amount.", "quench_ps": 13.8, "partly_crystallised": false, "strongest_bragg_peak_of_the_cations": 0.2, "barriers_ev": {"electrons": 1.781, "holes": 0.968}, "r2scan_gap_at_one_k_point_ev": 1.332, "largest_force_left_ev_angstrom": 0.115, "structure_from_learned_potential": {"lattice_angstrom": [[9.567, 5.524, 0.0], [-9.567, 5.524, 0.0], [0.0, 0.0, 46.24]], "sites_fractional": [["Ga", 0.9995, 0.5017, 0.6035], ["Ga", 0.1665, 0.8346, 0.6079], ["Ga", 0.0012, 0.0067, 0.6076], ["Ga", 0.1685, 0.3369, 0.6044], ["Ga", 0.3396, 0.6706, 0.6086], ["Ga", 0.3319, 0.1647, 0.6035], ["Ga", 0.5039, 0.5012, 0.6066], ["Ga", 0.6732, 0.8379, 0.6054], ["Ga", 0.4973, 0.9974, 0.6088], ["Ga", 0.6656, 0.3346, 0.6083], ["Ga", 0.8351, 0.6692, 0.6048], ["Ga", 0.8335, 0.1675, 0.6057], ["N", 0.1703, 0.6693, 0.5941], ["N", 0.3335, 0.9977, 0.5924], ["N", 0.1665, 0.1688, 0.5922], ["N", 0.3372, 0.5035, 0.593], ["N", 0.5042, 0.8365, 0.5935], ["N", 0.5009, 0.3328, 0.5928], ["N", 0.6681, 0.6684, 0.5923], ["N", 0.8375, 0.0051, 0.5919], ["N", 0.6646, 0.1669, 0.5948], ["N", 0.8306, 0.4996, 0.5921], ["N", 0.0017, 0.8389, 0.5935], ["N", 0.9994, 0.3342, 0.5918], ["Ga", 0.1683, 0.6679, 0.551], ["Ga", 0.3336, 0.9989, 0.5505], ["Ga", 0.166, 0.1664, 0.55], ["Ga", 0.3344, 0.5012, 0.5507], ["Ga", 0.5004, 0.8339, 0.551], ["Ga", 0.5008, 0.3338, 0.5505], ["Ga", 0.6666, 0.6668, 0.5502], ["Ga", 0.8342, 0.0006, 0.5501], ["Ga", 0.6657, 0.1665, 0.5514], ["Ga", 0.8321, 0.4994, 0.55], ["Ga", 0.0008, 0.8347, 0.5508], ["Ga", 0.9997, 0.3329, 0.5498], ["N", 0.0, 0.5, 0.5368], ["N", 0.1667, 0.8333, 0.5368], ["N", 0.0, 0.0, 0.5368], ["N", 0.1667, 0.3333, 0.5368], ["N", 0.3333, 0.6667, 0.5368], ["N", 0.3333, 0.1667, 0.5368], ["N", 0.5, 0.5, 0.5368], ["N", 0.6667, 0.8333, 0.5368], ["N", 0.5, 0.0, 0.5368], ["N", 0.6667, 0.3333, 0.5368], ["N", 0.8333, 0.6667, 0.5368], ["N", 0.8333, 0.1667, 0.5368], ["Ga", 0.0, 0.5, 0.4944], ["Ga", 0.1667, 0.8333, 0.4944], ["Ga", 0.0, 0.0, 0.4944], ["Ga", 0.1667, 0.3333, 0.4944], ["Ga", 0.3333, 0.6667, 0.4944], ["Ga", 0.3333, 0.1667, 0.4944], ["Ga", 0.5, 0.5, 0.4944], ["Ga", 0.6667, 0.8333, 0.4944], ["Ga", 0.5, 0.0, 0.4944], ["Ga", 0.6667, 0.3333, 0.4944], ["Ga", 0.8333, 0.6667, 0.4944], ["Ga", 0.8333, 0.1667, 0.4944], ["N", 0.1667, 0.6667, 0.4806], ["N", 0.3333, 1.0, 0.4806], ["N", 0.1667, 0.1667, 0.4806], ["N", 0.3333, 0.5, 0.4806], ["N", 0.5, 0.8333, 0.4806], ["N", 0.5, 0.3333, 0.4806], ["N", 0.6667, 0.6667, 0.4806], ["N", 0.8333, 1.0, 0.4806], ["N", 0.6667, 0.1667, 0.4806], ["N", 0.8333, 0.5, 0.4806], ["N", 0.0, 0.8333, 0.4806], ["N", 1.0, 0.3333, 0.4806], ["Ga", 0.1667, 0.6667, 0.4383], ["Ga", 0.3333, 1.0, 0.4383], ["Ga", 0.1667, 0.1667, 0.4383], ["Ga", 0.3333, 0.5, 0.4383], ["Ga", 0.5, 0.8333, 0.4383], ["Ga", 0.5, 0.3333, 0.4383], ["Ga", 0.6667, 0.6667, 0.4383], ["Ga", 0.8333, 1.0, 0.4383], ["Ga", 0.6667, 0.1667, 0.4383], ["Ga", 0.8333, 0.5, 0.4383], ["Ga", 0.0, 0.8333, 0.4383], ["Ga", 1.0, 0.3333, 0.4383], ["N", 0.0, 0.5, 0.4244], ["N", 0.1667, 0.8333, 0.4244], ["N", 0.0, 0.0, 0.4244], ["N", 0.1667, 0.3333, 0.4244], ["N", 0.3333, 0.6667, 0.4244], ["N", 0.3333, 0.1667, 0.4244], ["N", 0.5, 0.5, 0.4244], ["N", 0.6667, 0.8333, 0.4244], ["N", 0.5, 0.0, 0.4244], ["N", 0.6667, 0.3333, 0.4244], ["N", 0.8333, 0.6667, 0.4244], ["N", 0.8333, 0.1667, 0.4244], ["Ga", 0.0, 0.5, 0.3821], ["Ga", 0.1667, 0.8333, 0.3821], ["Ga", 0.0, 0.0, 0.3821], ["Ga", 0.1667, 0.3333, 0.3821], ["Ga", 0.3333, 0.6667, 0.3821], ["Ga", 0.3333, 0.1667, 0.3821], ["Ga", 0.5, 0.5, 0.3821], ["Ga", 0.6667, 0.8333, 0.3821], ["Ga", 0.5, 0.0, 0.3821], ["Ga", 0.6667, 0.3333, 0.3821], ["Ga", 0.8333, 0.6667, 0.3821], ["Ga", 0.8333, 0.1667, 0.3821], ["N", 0.1667, 0.6667, 0.3683], ["N", 0.3333, 1.0, 0.3683], ["N", 0.1667, 0.1667, 0.3683], ["N", 0.3333, 0.5, 0.3683], ["N", 0.5, 0.8333, 0.3683], ["N", 0.5, 0.3333, 0.3683], ["N", 0.6667, 0.6667, 0.3683], ["N", 0.8333, 1.0, 0.3683], ["N", 0.6667, 0.1667, 0.3683], ["N", 0.8333, 0.5, 0.3683], ["N", 0.0, 0.8333, 0.3683], ["N", 1.0, 0.3333, 0.3683], ["H", 0.3333, 1.0, 0.3462], ["H", 0.1667, 0.1667, 0.3462], ["H", 0.3333, 0.5, 0.3462], ["H", 0.5, 0.8333, 0.3462], ["H", 0.6667, 0.6667, 0.3462], ["H", 0.6667, 0.1667, 0.3462], ["H", 0.8333, 0.5, 0.3462], ["H", 0.0, 0.8333, 0.3462], ["H", 1.0, 0.3333, 0.3462], ["Ga", 0.0016, 0.4985, 0.0014], ["Ga", 0.1688, 0.8339, 0.9985], ["Ga", 0.0072, 0.0066, 0.9996], ["Ga", 0.1646, 0.3335, 0.0009], ["Ga", 0.3329, 0.6659, 0.9974], ["Ga", 0.3361, 0.1703, 0.0022], ["Ga", 0.5032, 0.5024, 0.0019], ["Ga", 0.6773, 0.8405, 0.9983], ["Ga", 0.4965, 0.9992, 0.9981], ["Ga", 0.668, 0.3317, 0.0032], ["Ga", 0.8327, 0.6683, 0.0021], ["Ga", 0.8311, 0.1626, 0.998], ["N", 0.1697, 0.6684, 0.0128], ["N", 0.3319, 0.9998, 0.0136], ["N", 0.1701, 0.1707, 0.0147], ["N", 0.3343, 0.5023, 0.0137], ["N", 0.5024, 0.8332, 0.0109], ["N", 0.5031, 0.3356, 0.0152], ["N", 0.6684, 0.67, 0.0145], ["N", 0.8397, 0.0016, 0.0141], ["N", 0.6627, 0.1627, 0.0139], ["N", 0.8343, 0.5019, 0.0144], ["N", 0.0021, 0.8344, 0.0127], ["N", 0.9981, 0.3314, 0.0145], ["Ga", 0.1679, 0.6673, 0.0557], ["Ga", 0.3336, 0.9996, 0.056], ["Ga", 0.1665, 0.1671, 0.0566], ["Ga", 0.333, 0.5006, 0.056], ["Ga", 0.5006, 0.8332, 0.0548], ["Ga", 0.5003, 0.3337, 0.0572], ["Ga", 0.6669, 0.6678, 0.0566], ["Ga", 0.8342, 0.0004, 0.0559], ["Ga", 0.6664, 0.1651, 0.056], ["Ga", 0.8338, 0.5004, 0.0569], ["Ga", 0.0011, 0.8343, 0.0558], ["Ga", 0.9992, 0.3321, 0.0562], ["N", 0.0, 0.5, 0.07], ["N", 0.1667, 0.8333, 0.07], ["N", 0.0, 0.0, 0.07], ["N", 0.1667, 0.3333, 0.07], ["N", 0.3333, 0.6667, 0.07], ["N", 0.3333, 0.1667, 0.07], ["N", 0.5, 0.5, 0.07], ["N", 0.6667, 0.8333, 0.07], ["N", 0.5, 0.0, 0.07], ["N", 0.6667, 0.3333, 0.07], ["N", 0.8333, 0.6667, 0.07], ["N", 0.8333, 0.1667, 0.07], ["Ga", 0.0, 0.5, 0.1123], ["Ga", 0.1667, 0.8333, 0.1123], ["Ga", 0.0, 0.0, 0.1123], ["Ga", 0.1667, 0.3333, 0.1123], ["Ga", 0.3333, 0.6667, 0.1123], ["Ga", 0.3333, 0.1667, 0.1123], ["Ga", 0.5, 0.5, 0.1123], ["Ga", 0.6667, 0.8333, 0.1123], ["Ga", 0.5, 0.0, 0.1123], ["Ga", 0.6667, 0.3333, 0.1123], ["Ga", 0.8333, 0.6667, 0.1123], ["Ga", 0.8333, 0.1667, 0.1123], ["N", 0.1667, 0.6667, 0.1262], ["N", 0.3333, 1.0, 0.1262], ["N", 0.1667, 0.1667, 0.1262], ["N", 0.3333, 0.5, 0.1262], ["N", 0.5, 0.8333, 0.1262], ["N", 0.5, 0.3333, 0.1262], ["N", 0.6667, 0.6667, 0.1262], ["N", 0.8333, 1.0, 0.1262], ["N", 0.6667, 0.1667, 0.1262], ["N", 0.8333, 0.5, 0.1262], ["N", 0.0, 0.8333, 0.1262], ["N", 1.0, 0.3333, 0.1262], ["Ga", 0.1667, 0.6667, 0.1685], ["Ga", 0.3333, 1.0, 0.1685], ["Ga", 0.1667, 0.1667, 0.1685], ["Ga", 0.3333, 0.5, 0.1685], ["Ga", 0.5, 0.8333, 0.1685], ["Ga", 0.5, 0.3333, 0.1685], ["Ga", 0.6667, 0.6667, 0.1685], ["Ga", 0.8333, 1.0, 0.1685], ["Ga", 0.6667, 0.1667, 0.1685], ["Ga", 0.8333, 0.5, 0.1685], ["Ga", 0.0, 0.8333, 0.1685], ["Ga", 1.0, 0.3333, 0.1685], ["N", 0.0, 0.5, 0.1823], ["N", 0.1667, 0.8333, 0.1823], ["N", 0.0, 0.0, 0.1823], ["N", 0.1667, 0.3333, 0.1823], ["N", 0.3333, 0.6667, 0.1823], ["N", 0.3333, 0.1667, 0.1823], ["N", 0.5, 0.5, 0.1823], ["N", 0.6667, 0.8333, 0.1823], ["N", 0.5, 0.0, 0.1823], ["N", 0.6667, 0.3333, 0.1823], ["N", 0.8333, 0.6667, 0.1823], ["N", 0.8333, 0.1667, 0.1823], ["Ga", 0.0, 0.5, 0.2247], ["Ga", 0.1667, 0.8333, 0.2247], ["Ga", 0.0, 0.0, 0.2247], ["Ga", 0.1667, 0.3333, 0.2247], ["Ga", 0.3333, 0.6667, 0.2247], ["Ga", 0.3333, 0.1667, 0.2247], ["Ga", 0.5, 0.5, 0.2247], ["Ga", 0.6667, 0.8333, 0.2247], ["Ga", 0.5, 0.0, 0.2247], ["Ga", 0.6667, 0.3333, 0.2247], ["Ga", 0.8333, 0.6667, 0.2247], ["Ga", 0.8333, 0.1667, 0.2247], ["N", 0.1667, 0.6667, 0.2385], ["N", 0.3333, 1.0, 0.2385], ["N", 0.1667, 0.1667, 0.2385], ["N", 0.3333, 0.5, 0.2385], ["N", 0.5, 0.8333, 0.2385], ["N", 0.5, 0.3333, 0.2385], ["N", 0.6667, 0.6667, 0.2385], ["N", 0.8333, 1.0, 0.2385], ["N", 0.6667, 0.1667, 0.2385], ["N", 0.8333, 0.5, 0.2385], ["N", 0.0, 0.8333, 0.2385], ["N", 1.0, 0.3333, 0.2385], ["H", 0.3333, 1.0, 0.2606], ["H", 0.1667, 0.1667, 0.2606], ["H", 0.3333, 0.5, 0.2606], ["H", 0.5, 0.8333, 0.2606], ["H", 0.6667, 0.6667, 0.2606], ["H", 0.6667, 0.1667, 0.2606], ["H", 0.8333, 0.5, 0.2606], ["H", 0.0, 0.8333, 0.2606], ["H", 1.0, 0.3333, 0.2606], ["Al", 0.641, 0.7937, 0.8853], ["O", 0.8664, 0.0695, 0.7566], ["N", 0.3728, 0.2345, 0.8593], ["O", 0.1715, 0.3489, 0.9607], ["O", 0.3678, 0.6716, 0.6477], ["Mg", 0.653, 0.1467, 0.9426], ["O", 0.609, 0.2988, 0.7606], ["O", 0.7011, 0.4395, 0.8577], ["N", 0.8369, 0.2585, 0.7925], ["O", 0.1579, 0.0123, 0.6896], ["Mg", 0.4163, 0.5117, 0.8099], ["Al", 0.7982, 0.3047, 0.8284], ["Al", 0.9357, 0.7306, 0.7846], ["O", 0.4632, 0.3655, 0.7968], ["O", 0.3844, 0.5405, 0.7413], ["O", 0.1548, 0.3408, 0.6446], ["O", 0.6713, 0.3588, 0.6493], ["O", 0.3545, 0.2042, 0.962], ["Al", 0.374, 0.8202, 0.8685], ["O", 0.6173, 0.8219, 0.7429], ["Al", 0.7013, 0.3834, 0.8934], ["N", 0.5918, 0.9774, 0.7983], ["O", 0.5425, 0.3557, 0.9102], ["O", 0.634, 0.6676, 0.9088], ["Mg", 0.9621, 0.2434, 0.724], ["O", 0.8563, 0.1713, 0.6466], ["O", 0.4884, 0.7016, 0.8005], ["Al", 0.3225, 0.9127, 0.9347], ["O", 0.0071, 0.0304, 0.6488], ["O", 0.4235, 0.1139, 0.6928], ["Al", 0.2787, 0.7833, 0.7305], ["Mg", 0.2061, 0.917, 0.7791], ["O", 0.7396, 0.7724, 0.8565], ["Mg", 0.6771, 0.6806, 0.6644], ["Mg", 0.999, 0.8284, 0.9419], ["N", 0.5088, 0.503, 0.9602], ["Mg", 0.6767, 0.4985, 0.7697], ["O", 0.0914, 0.7195, 0.7996], ["O", 0.6619, 0.2002, 0.8997], ["Mg", 0.207, 0.2306, 0.8381], ["O", 0.8049, 0.1889, 0.8521], ["Al", 0.5112, 0.3451, 0.9473], ["O", 0.5058, 0.7791, 0.8626], ["O", 0.185, 0.3862, 0.8535], ["O", 0.9742, 0.4843, 0.962], ["Al", 0.7387, 0.2499, 0.7582], ["Al", 0.9947, 0.0041, 0.8142], ["Mg", 0.1454, 0.3345, 0.8963], ["Al", 0.2819, 0.0671, 0.7176], ["O", 0.024, 0.3855, 0.6926], ["O", 0.0099, 0.9307, 0.9078], ["O", 0.8445, 0.6594, 0.6451], ["Al", 0.2738, 0.6298, 0.917], ["O", 0.3798, 0.0647, 0.7938], ["Al", 0.1787, 0.1601, 0.6673], ["O", 0.2139, 0.5027, 0.7912], ["O", 0.2333, 0.9105, 0.7366], ["Al", 0.5051, 0.0585, 0.8174], ["O", 0.1513, 0.6, 0.7307], ["Mg", 0.4412, 0.4279, 0.8848], ["Al", 0.0374, 0.6553, 0.835], ["O", 0.1642, 0.8546, 0.6476], ["Al", 0.223, 0.512, 0.7531], ["O", 0.0482, 0.0184, 0.9599], ["Mg", 0.9305, 0.8614, 0.8708], ["Mg", 0.3048, 0.3446, 0.7287], ["O", 0.3848, 0.8375, 0.7003], ["Al", 0.738, 0.6146, 0.8431], ["Mg", 0.2724, 0.6887, 0.8035], ["O", 0.3397, 0.5067, 0.9109], ["O", 0.4248, 0.9815, 0.8515], ["O", 0.8231, 0.9685, 0.814], ["O", 0.8856, 0.6373, 0.7519], ["Al", 0.521, 0.8291, 0.7741], ["O", 0.7319, 0.9666, 0.8986], ["Al", 0.8158, 0.6443, 0.7187], ["Al", 0.523, 0.3419, 0.8358], ["Mg", 0.4774, 0.315, 0.6669], ["O", 0.3184, 0.6311, 0.9565], ["O", 0.0976, 0.1846, 0.8022], ["Al", 0.9844, 0.4917, 0.7145], ["Mg", 0.9978, 0.8512, 0.6686], ["O", 0.9689, 0.4704, 0.8384], ["Al", 0.3382, 0.4813, 0.9487], ["O", 0.9497, 0.2196, 0.9068], ["N", 0.8199, 0.1503, 0.9587], ["Mg", 0.5481, 0.0443, 0.7], ["N", 0.3353, 0.8061, 0.9066], ["Al", 0.8351, 0.4972, 0.9485], ["O", 0.5371, 0.5155, 0.8431], ["Al", 0.3203, 0.9995, 0.6617], ["Mg", 0.3511, 0.4922, 0.6663], ["Mg", 0.066, 0.1029, 0.7624], ["O", 0.8428, 0.5015, 0.9121], ["O", 0.3461, 0.7738, 0.7645], ["O", 0.3181, 0.1491, 0.6439], ["O", 0.3005, 0.0412, 0.9152], ["Mg", 0.6332, 0.8364, 0.8279], ["O", 0.3017, 0.1801, 0.7476], ["Mg", 0.4536, 0.1273, 0.8825], ["Al", 0.8169, 0.0116, 0.6664], ["O", 0.8235, 0.6511, 0.9587], ["Al", 0.4379, 0.222, 0.775], ["O", 0.2175, 0.2241, 0.911], ["O", 0.1705, 0.8376, 0.9581], ["O", 0.9319, 0.7052, 0.8518], ["O", 0.9636, 0.4678, 0.6433], ["Al", 0.4801, 0.7999, 0.674], ["N", 0.3075, 0.3104, 0.6878], ["O", 0.8839, 0.3628, 0.7381], ["O", 0.7766, 0.6164, 0.8042], ["O", 0.6665, 0.3447, 0.9609], ["O", 0.8803, 0.5488, 0.6958], ["O", 0.2143, 0.6817, 0.8468], ["Al", 0.0013, 0.338, 0.6571], ["O", 0.1297, 0.3224, 0.7477], ["O", 0.5184, 0.4999, 0.6462], ["N", 0.026, 0.9197, 0.7834], ["Al", 0.836, 0.5043, 0.6584], ["O", 0.8944, 0.0721, 0.7012], ["O", 0.0673, 0.0275, 0.8491], ["O", 0.4731, 0.004, 0.9581], ["O", 0.8314, 0.7701, 0.6946], ["Al", 0.5464, 0.6535, 0.726], ["Al", 0.6637, 0.6656, 0.9451], ["O", 0.516, 0.6671, 0.6893], ["O", 0.7172, 0.8549, 0.6443], ["O", 0.1189, 0.5087, 0.898], ["Al", 0.1168, 0.4959, 0.86], ["Al", 0.2069, 0.1132, 0.938], ["O", 0.6485, 0.95, 0.6868], ["Mg", 0.9853, 0.325, 0.9436], ["Mg", 0.1884, 0.075, 0.8834], ["O", 0.7228, 0.8315, 0.9599], ["Al", 0.7911, 0.1424, 0.8874], ["Mg", 0.8658, 0.0204, 0.9336], ["O", 0.6395, 0.5649, 0.7314], ["O", 0.6097, 0.2431, 0.8237], ["Al", 0.7428, 0.9896, 0.726], ["Al", 0.7824, 0.0712, 0.7918], ["O", 0.4615, 0.9745, 0.6485], ["Mg", 0.0448, 0.3238, 0.7929], ["O", 0.6667, 0.0995, 0.7341]]}, "structure_after_r2scan": {"lattice_angstrom": [[9.567, 5.524, 0.0], [-9.567, 5.524, 0.0], [0.0, 0.0, 46.24]], "sites_fractional": [["Ga", 0.9959, 0.501, 0.6043], ["Ga", 0.1615, 0.8339, 0.6086], ["Ga", 0.0018, 0.0089, 0.6073], ["Ga", 0.1643, 0.3388, 0.605], ["Ga", 0.3353, 0.6695, 0.6082], ["Ga", 0.3295, 0.1641, 0.6042], ["Ga", 0.501, 0.5026, 0.6063], ["Ga", 0.6711, 0.8395, 0.6061], ["Ga", 0.4927, 0.9942, 0.6082], ["Ga", 0.663, 0.3348, 0.6084], ["Ga", 0.8325, 0.6698, 0.605], ["Ga", 0.8302, 0.1661, 0.6063], ["N", 0.1661, 0.669, 0.5941], ["N", 0.3294, 0.9967, 0.5924], ["N", 0.1671, 0.1726, 0.5922], ["N", 0.334, 0.5034, 0.5926], ["N", 0.5017, 0.8351, 0.5931], ["N", 0.4983, 0.3329, 0.593], ["N", 0.6665, 0.6705, 0.5925], ["N", 0.8357, 0.0052, 0.5921], ["N", 0.6611, 0.1658, 0.595], ["N", 0.828, 0.4999, 0.5921], ["N", 0.9992, 0.8389, 0.5932], ["N", 0.9942, 0.3333, 0.5917], ["Ga", 0.1676, 0.6679, 0.5513], ["Ga", 0.3329, 0.9988, 0.5507], ["Ga", 0.1664, 0.1673, 0.5503], ["Ga", 0.3338, 0.501, 0.5508], ["Ga", 0.5002, 0.8336, 0.5511], ["Ga", 0.5004, 0.3336, 0.5508], ["Ga", 0.6666, 0.6674, 0.5505], ["Ga", 0.834, 0.0006, 0.5504], ["Ga", 0.6654, 0.1664, 0.5516], ["Ga", 0.8319, 0.4995, 0.5503], ["Ga", 0.0006, 0.8346, 0.551], ["Ga", 0.999, 0.3328, 0.55], ["N", 0.0, 0.5, 0.5368], ["N", 0.1667, 0.8333, 0.5368], ["N", 0.0, 0.0, 0.5368], ["N", 0.1667, 0.3333, 0.5368], ["N", 0.3333, 0.6667, 0.5368], ["N", 0.3333, 0.1667, 0.5368], ["N", 0.5, 0.5, 0.5368], ["N", 0.6667, 0.8333, 0.5368], ["N", 0.5, 0.0, 0.5368], ["N", 0.6667, 0.3333, 0.5368], ["N", 0.8333, 0.6667, 0.5368], ["N", 0.8333, 0.1667, 0.5368], ["Ga", 0.0, 0.5, 0.4944], ["Ga", 0.1667, 0.8333, 0.4944], ["Ga", 0.0, 0.0, 0.4944], ["Ga", 0.1667, 0.3333, 0.4944], ["Ga", 0.3333, 0.6667, 0.4944], ["Ga", 0.3333, 0.1667, 0.4944], ["Ga", 0.5, 0.5, 0.4944], ["Ga", 0.6667, 0.8333, 0.4944], ["Ga", 0.5, 0.0, 0.4944], ["Ga", 0.6667, 0.3333, 0.4944], ["Ga", 0.8333, 0.6667, 0.4944], ["Ga", 0.8333, 0.1667, 0.4944], ["N", 0.1667, 0.6667, 0.4806], ["N", 0.3333, 1.0, 0.4806], ["N", 0.1667, 0.1667, 0.4806], ["N", 0.3333, 0.5, 0.4806], ["N", 0.5, 0.8333, 0.4806], ["N", 0.5, 0.3333, 0.4806], ["N", 0.6667, 0.6667, 0.4806], ["N", 0.8333, 1.0, 0.4806], ["N", 0.6667, 0.1667, 0.4806], ["N", 0.8333, 0.5, 0.4806], ["N", 0.0, 0.8333, 0.4806], ["N", 1.0, 0.3333, 0.4806], ["Ga", 0.1667, 0.6667, 0.4383], ["Ga", 0.3333, 1.0, 0.4383], ["Ga", 0.1667, 0.1667, 0.4383], ["Ga", 0.3333, 0.5, 0.4383], ["Ga", 0.5, 0.8333, 0.4383], ["Ga", 0.5, 0.3333, 0.4383], ["Ga", 0.6667, 0.6667, 0.4383], ["Ga", 0.8333, 1.0, 0.4383], ["Ga", 0.6667, 0.1667, 0.4383], ["Ga", 0.8333, 0.5, 0.4383], ["Ga", 0.0, 0.8333, 0.4383], ["Ga", 1.0, 0.3333, 0.4383], ["N", 0.0, 0.5, 0.4244], ["N", 0.1667, 0.8333, 0.4244], ["N", 0.0, 0.0, 0.4244], ["N", 0.1667, 0.3333, 0.4244], ["N", 0.3333, 0.6667, 0.4244], ["N", 0.3333, 0.1667, 0.4244], ["N", 0.5, 0.5, 0.4244], ["N", 0.6667, 0.8333, 0.4244], ["N", 0.5, 0.0, 0.4244], ["N", 0.6667, 0.3333, 0.4244], ["N", 0.8333, 0.6667, 0.4244], ["N", 0.8333, 0.1667, 0.4244], ["Ga", 0.0, 0.5, 0.3821], ["Ga", 0.1667, 0.8333, 0.3821], ["Ga", 0.0, 0.0, 0.3821], ["Ga", 0.1667, 0.3333, 0.3821], ["Ga", 0.3333, 0.6667, 0.3821], ["Ga", 0.3333, 0.1667, 0.3821], ["Ga", 0.5, 0.5, 0.3821], ["Ga", 0.6667, 0.8333, 0.3821], ["Ga", 0.5, 0.0, 0.3821], ["Ga", 0.6667, 0.3333, 0.3821], ["Ga", 0.8333, 0.6667, 0.3821], ["Ga", 0.8333, 0.1667, 0.3821], ["N", 0.1667, 0.6667, 0.3683], ["N", 0.3333, 1.0, 0.3683], ["N", 0.1667, 0.1667, 0.3683], ["N", 0.3333, 0.5, 0.3683], ["N", 0.5, 0.8333, 0.3683], ["N", 0.5, 0.3333, 0.3683], ["N", 0.6667, 0.6667, 0.3683], ["N", 0.8333, 1.0, 0.3683], ["N", 0.6667, 0.1667, 0.3683], ["N", 0.8333, 0.5, 0.3683], ["N", 0.0, 0.8333, 0.3683], ["N", 1.0, 0.3333, 0.3683], ["H", 0.3333, 1.0, 0.3462], ["H", 0.1667, 0.1667, 0.3462], ["H", 0.3333, 0.5, 0.3462], ["H", 0.5, 0.8333, 0.3462], ["H", 0.6667, 0.6667, 0.3462], ["H", 0.6667, 0.1667, 0.3462], ["H", 0.8333, 0.5, 0.3462], ["H", 0.0, 0.8333, 0.3462], ["H", 1.0, 0.3333, 0.3462], ["Ga", 0.0022, 0.4955, 0.0014], ["Ga", 0.1679, 0.8301, 0.999], ["Ga", 0.0075, 0.0032, 0.9999], ["Ga", 0.1645, 0.331, 0.0013], ["Ga", 0.3332, 0.6625, 0.9973], ["Ga", 0.3369, 0.1686, 0.0028], ["Ga", 0.5037, 0.4996, 0.0019], ["Ga", 0.6779, 0.8378, 0.9982], ["Ga", 0.4954, 0.9958, 0.9984], ["Ga", 0.6687, 0.3293, 0.0033], ["Ga", 0.8328, 0.6651, 0.0017], ["Ga", 0.8312, 0.1584, 0.9975], ["N", 0.1702, 0.6652, 0.0131], ["N", 0.3313, 0.9974, 0.0138], ["N", 0.1706, 0.1683, 0.0149], ["N", 0.3351, 0.4999, 0.0139], ["N", 0.5027, 0.8305, 0.011], ["N", 0.5042, 0.3335, 0.0156], ["N", 0.669, 0.6672, 0.0146], ["N", 0.8402, 0.9985, 0.0143], ["N", 0.6629, 0.16, 0.0138], ["N", 0.8352, 0.4996, 0.0145], ["N", 0.0016, 0.8308, 0.0131], ["N", 0.9978, 0.3284, 0.0146], ["Ga", 0.1679, 0.6667, 0.0556], ["Ga", 0.3334, 0.9992, 0.056], ["Ga", 0.1665, 0.1669, 0.0567], ["Ga", 0.3331, 0.5004, 0.056], ["Ga", 0.5005, 0.8326, 0.0547], ["Ga", 0.5005, 0.3337, 0.0572], ["Ga", 0.6671, 0.6676, 0.0564], ["Ga", 0.8342, 0.0001, 0.0558], ["Ga", 0.6664, 0.1647, 0.0559], ["Ga", 0.8339, 0.5003, 0.0567], ["Ga", 0.0006, 0.8336, 0.0558], ["Ga", 0.999, 0.3317, 0.0561], ["N", 0.0, 0.5, 0.07], ["N", 0.1667, 0.8333, 0.07], ["N", 0.0, 0.0, 0.07], ["N", 0.1667, 0.3333, 0.07], ["N", 0.3333, 0.6667, 0.07], ["N", 0.3333, 0.1667, 0.07], ["N", 0.5, 0.5, 0.07], ["N", 0.6667, 0.8333, 0.07], ["N", 0.5, 0.0, 0.07], ["N", 0.6667, 0.3333, 0.07], ["N", 0.8333, 0.6667, 0.07], ["N", 0.8333, 0.1667, 0.07], ["Ga", 0.0, 0.5, 0.1123], ["Ga", 0.1667, 0.8333, 0.1123], ["Ga", 0.0, 0.0, 0.1123], ["Ga", 0.1667, 0.3333, 0.1123], ["Ga", 0.3333, 0.6667, 0.1123], ["Ga", 0.3333, 0.1667, 0.1123], ["Ga", 0.5, 0.5, 0.1123], ["Ga", 0.6667, 0.8333, 0.1123], ["Ga", 0.5, 0.0, 0.1123], ["Ga", 0.6667, 0.3333, 0.1123], ["Ga", 0.8333, 0.6667, 0.1123], ["Ga", 0.8333, 0.1667, 0.1123], ["N", 0.1667, 0.6667, 0.1262], ["N", 0.3333, 1.0, 0.1262], ["N", 0.1667, 0.1667, 0.1262], ["N", 0.3333, 0.5, 0.1262], ["N", 0.5, 0.8333, 0.1262], ["N", 0.5, 0.3333, 0.1262], ["N", 0.6667, 0.6667, 0.1262], ["N", 0.8333, 1.0, 0.1262], ["N", 0.6667, 0.1667, 0.1262], ["N", 0.8333, 0.5, 0.1262], ["N", 0.0, 0.8333, 0.1262], ["N", 1.0, 0.3333, 0.1262], ["Ga", 0.1667, 0.6667, 0.1685], ["Ga", 0.3333, 1.0, 0.1685], ["Ga", 0.1667, 0.1667, 0.1685], ["Ga", 0.3333, 0.5, 0.1685], ["Ga", 0.5, 0.8333, 0.1685], ["Ga", 0.5, 0.3333, 0.1685], ["Ga", 0.6667, 0.6667, 0.1685], ["Ga", 0.8333, 1.0, 0.1685], ["Ga", 0.6667, 0.1667, 0.1685], ["Ga", 0.8333, 0.5, 0.1685], ["Ga", 0.0, 0.8333, 0.1685], ["Ga", 1.0, 0.3333, 0.1685], ["N", 0.0, 0.5, 0.1823], ["N", 0.1667, 0.8333, 0.1823], ["N", 0.0, 0.0, 0.1823], ["N", 0.1667, 0.3333, 0.1823], ["N", 0.3333, 0.6667, 0.1823], ["N", 0.3333, 0.1667, 0.1823], ["N", 0.5, 0.5, 0.1823], ["N", 0.6667, 0.8333, 0.1823], ["N", 0.5, 0.0, 0.1823], ["N", 0.6667, 0.3333, 0.1823], ["N", 0.8333, 0.6667, 0.1823], ["N", 0.8333, 0.1667, 0.1823], ["Ga", 0.0, 0.5, 0.2247], ["Ga", 0.1667, 0.8333, 0.2247], ["Ga", 0.0, 0.0, 0.2247], ["Ga", 0.1667, 0.3333, 0.2247], ["Ga", 0.3333, 0.6667, 0.2247], ["Ga", 0.3333, 0.1667, 0.2247], ["Ga", 0.5, 0.5, 0.2247], ["Ga", 0.6667, 0.8333, 0.2247], ["Ga", 0.5, 0.0, 0.2247], ["Ga", 0.6667, 0.3333, 0.2247], ["Ga", 0.8333, 0.6667, 0.2247], ["Ga", 0.8333, 0.1667, 0.2247], ["N", 0.1667, 0.6667, 0.2385], ["N", 0.3333, 1.0, 0.2385], ["N", 0.1667, 0.1667, 0.2385], ["N", 0.3333, 0.5, 0.2385], ["N", 0.5, 0.8333, 0.2385], ["N", 0.5, 0.3333, 0.2385], ["N", 0.6667, 0.6667, 0.2385], ["N", 0.8333, 1.0, 0.2385], ["N", 0.6667, 0.1667, 0.2385], ["N", 0.8333, 0.5, 0.2385], ["N", 0.0, 0.8333, 0.2385], ["N", 1.0, 0.3333, 0.2385], ["H", 0.3333, 1.0, 0.2606], ["H", 0.1667, 0.1667, 0.2606], ["H", 0.3333, 0.5, 0.2606], ["H", 0.5, 0.8333, 0.2606], ["H", 0.6667, 0.6667, 0.2606], ["H", 0.6667, 0.1667, 0.2606], ["H", 0.8333, 0.5, 0.2606], ["H", 0.0, 0.8333, 0.2606], ["H", 1.0, 0.3333, 0.2606], ["Al", 0.6341, 0.7805, 0.8849], ["O", 0.8396, 0.0602, 0.7595], ["N", 0.3527, 0.216, 0.8626], ["O", 0.1713, 0.3433, 0.9614], ["O", 0.3548, 0.6671, 0.6472], ["Mg", 0.6499, 0.1298, 0.9423], ["O", 0.5812, 0.2937, 0.7644], ["O", 0.7151, 0.4178, 0.8561], ["N", 0.8075, 0.2529, 0.7953], ["O", 0.1256, 0.0114, 0.6934], ["Mg", 0.3781, 0.4911, 0.8155], ["Al", 0.7651, 0.3019, 0.8314], ["Al", 0.919, 0.7232, 0.7854], ["O", 0.3882, 0.3157, 0.8031], ["O", 0.3599, 0.5206, 0.7412], ["O", 0.1461, 0.3595, 0.6439], ["O", 0.6641, 0.3612, 0.6491], ["O", 0.3604, 0.204, 0.9627], ["Al", 0.3663, 0.8102, 0.8689], ["O", 0.5941, 0.8056, 0.7441], ["Al", 0.7009, 0.3667, 0.893], ["N", 0.569, 0.9572, 0.8005], ["O", 0.5452, 0.3492, 0.9102], ["O", 0.6352, 0.6617, 0.9091], ["Mg", 0.9336, 0.2303, 0.7258], ["O", 0.8451, 0.169, 0.6474], ["O", 0.4656, 0.6784, 0.8015], ["Al", 0.3166, 0.9025, 0.9355], ["O", 0.0208, 0.0366, 0.6468], ["O", 0.3885, 0.0798, 0.6948], ["Al", 0.2475, 0.7554, 0.7324], ["Mg", 0.1812, 0.9043, 0.7797], ["O", 0.7255, 0.7519, 0.8557], ["Mg", 0.6642, 0.6836, 0.6651], ["Mg", 0.001, 0.8245, 0.9415], ["N", 0.5104, 0.4987, 0.9604], ["Mg", 0.6747, 0.4971, 0.7673], ["O", 0.0736, 0.7083, 0.7997], ["O", 0.6534, 0.1839, 0.9007], ["Mg", 0.2038, 0.2118, 0.8348], ["O", 0.7985, 0.1947, 0.8531], ["Al", 0.516, 0.3422, 0.9473], ["O", 0.4921, 0.7602, 0.8638], ["O", 0.1956, 0.3905, 0.8511], ["O", 0.9736, 0.4757, 0.9622], ["Al", 0.7099, 0.2391, 0.7613], ["Al", 0.9703, 0.9951, 0.8158], ["Mg", 0.1418, 0.3258, 0.8951], ["Al", 0.248, 0.0373, 0.7194], ["O", 0.9954, 0.3725, 0.694], ["O", 0.9843, 0.918, 0.9083], ["O", 0.838, 0.6615, 0.6451], ["Al", 0.2744, 0.6229, 0.9173], ["O", 0.3559, 0.0453, 0.7942], ["Al", 0.1766, 0.1517, 0.6682], ["O", 0.1863, 0.4814, 0.7919], ["O", 0.1977, 0.8808, 0.7377], ["Al", 0.48, 0.0381, 0.8178], ["O", 0.1228, 0.5734, 0.7342], ["Mg", 0.4333, 0.4109, 0.8858], ["Al", 0.0284, 0.6436, 0.8351], ["O", 0.1553, 0.8546, 0.6483], ["Al", 0.1929, 0.4752, 0.7541], ["O", 0.0563, 0.0122, 0.961], ["Mg", 0.9169, 0.8448, 0.8706], ["Mg", 0.2862, 0.3253, 0.7267], ["O", 0.3498, 0.8101, 0.7015], ["Al", 0.7281, 0.594, 0.8428], ["Mg", 0.248, 0.6718, 0.8018], ["O", 0.3394, 0.4989, 0.9113], ["O", 0.4118, 0.9701, 0.853], ["O", 0.8016, 0.9639, 0.8176], ["O", 0.8716, 0.6355, 0.7517], ["Al", 0.4998, 0.8109, 0.7758], ["O", 0.725, 0.9559, 0.8973], ["Al", 0.803, 0.6447, 0.7184], ["Al", 0.487, 0.3119, 0.836], ["Mg", 0.4727, 0.323, 0.6655], ["O", 0.3195, 0.6243, 0.9568], ["O", 0.064, 0.1766, 0.8049], ["Al", 0.9572, 0.4777, 0.7166], ["Mg", 0.9847, 0.856, 0.6687], ["O", 0.9774, 0.4618, 0.8373], ["Al", 0.3377, 0.4737, 0.9488], ["O", 0.9456, 0.2097, 0.9058], ["N", 0.8199, 0.139, 0.9584], ["Mg", 0.5065, 0.0139, 0.708], ["N", 0.3291, 0.798, 0.9072], ["Al", 0.8361, 0.49, 0.9482], ["O", 0.5332, 0.4906, 0.8447], ["Al", 0.3187, 0.9903, 0.661], ["Mg", 0.3387, 0.4909, 0.6656], ["Mg", 0.0406, 0.1024, 0.7646], ["O", 0.8415, 0.4849, 0.9121], ["O", 0.3298, 0.7658, 0.7653], ["O", 0.3214, 0.1434, 0.6446], ["O", 0.2859, 0.0282, 0.9172], ["Mg", 0.6136, 0.8178, 0.828], ["O", 0.2831, 0.1624, 0.7476], ["Mg", 0.4386, 0.1115, 0.8836], ["Al", 0.7745, 0.0106, 0.6693], ["O", 0.8247, 0.6444, 0.9586], ["Al", 0.4062, 0.2055, 0.777], ["O", 0.2088, 0.2174, 0.913], ["O", 0.166, 0.824, 0.9589], ["O", 0.9203, 0.6878, 0.8525], ["O", 0.9539, 0.4685, 0.6438], ["Al", 0.4542, 0.7914, 0.6744], ["N", 0.303, 0.3119, 0.6854], ["O", 0.8451, 0.3453, 0.7383], ["O", 0.7612, 0.599, 0.8041], ["O", 0.6684, 0.3415, 0.9615], ["O", 0.8664, 0.5463, 0.6965], ["O", 0.2095, 0.6789, 0.8467], ["Al", 0.9894, 0.3379, 0.6582], ["O", 0.11, 0.2948, 0.7449], ["O", 0.5129, 0.5059, 0.6457], ["N", 0.004, 0.9122, 0.7851], ["Al", 0.8283, 0.5068, 0.659], ["O", 0.8575, 0.0589, 0.7032], ["O", 0.0531, 0.0147, 0.8498], ["O", 0.4687, 0.9958, 0.9585], ["O", 0.8174, 0.7684, 0.6944], ["Al", 0.5213, 0.6386, 0.7263], ["Al", 0.6656, 0.6609, 0.9451], ["O", 0.4986, 0.6628, 0.6896], ["O", 0.7061, 0.861, 0.6455], ["O", 0.1209, 0.501, 0.8977], ["Al", 0.1234, 0.4975, 0.86], ["Al", 0.2118, 0.1138, 0.9399], ["O", 0.6127, 0.9432, 0.6884], ["Mg", 0.9833, 0.3152, 0.943], ["Mg", 0.1712, 0.067, 0.8848], ["O", 0.7247, 0.8252, 0.9604], ["Al", 0.7846, 0.132, 0.8869], ["Mg", 0.8673, 0.0092, 0.9311], ["O", 0.6247, 0.5588, 0.7303], ["O", 0.5748, 0.2211, 0.8247], ["Al", 0.7175, 0.9784, 0.7301], ["Al", 0.76, 0.066, 0.795], ["O", 0.4491, 0.9575, 0.6472], ["Mg", 0.0134, 0.3257, 0.8075], ["O", 0.6329, 0.0806, 0.7393]]}, "definitions": "The barrier for holes is the channel's valence edge less the insulator's, and that for electrons is the insulator's conduction edge less the channel's. By our own rule, the glass's valence edge passes over one filled level for every 20 anions, which in oxides usually puts it 0.2 to 0.7 eV under the highest, and with nitrogen can put it further. Its conduction edge passes over up to as many empty levels that are spread over fewer than ten atoms.", "run_times": ["r²SCAN and HSE06 on the channel's crystal (4 atoms): 11 s on 16 vCPUs (Intel Xeon).", "melt, quench and vibrations of the glass with PET-MAD, 6 runs (130 atoms): 2,244 to 2,586 s each on 4 vCPUs (AMD EPYC).", "r²SCAN relaxation of the glass in the DFT code, 6 runs (130 atoms): 217 to 1,119 s each on 16 vCPUs (Intel Xeon).", "levels of the glass in the DFT code, once with HSE06 and twice with dielectric-dependent PBE0, 6 runs (130 atoms): 269 to 366 s each on 16 vCPUs (Intel Xeon).", "melt and quench of the insulator on the channel with PET-MAD, 10 runs (311 atoms): 1,454 to 2,115 s each on 16 vCPUs (AMD EPYC).", "r²SCAN relaxation of the stack in the DFT code, 10 runs (401 atoms): 315 to 1,125 s each on 16 vCPUs (Intel Xeon)."]}